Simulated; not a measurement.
{"formula": "CaMgAl3", "space_group": "I-4m2", "property": "optical response and colour of a metal", "method": {"name": "r²SCAN", "program": "dft", "known_error": "In our tests on 21 metals, its reflectance near 633 nm missed the measured one by 4 percentage points in the median, but by 19 to 28 in copper, TiN and AuAl₂, and in an earlier test by 38 in VN."}, "notes": ["The spectrum is that of independent particles, without local fields or spin–orbit coupling. The free electrons' damping isn't calculated, but taken as 0.1 eV. The transitions between bands are smeared by 0.1 eV, and their lifetimes, which would smooth peaks and dips, are left out.", "A reflectance is a flat surface's at normal incidence, and the colour is that of its mirror reflection in daylight. They and ε are means over polarisations. The film is free-standing and has that mean ε, and the sunlight is AM1.5G. The sphere is far smaller than the wavelength, and a value for a range is a mean over photon energy. The dip is the lowest clear local minimum from 390 to 750 nm, and its place is only rough.", "The lowest plasmon is taken as the first energy at which ε₁ rises through zero with an ε₂ under 2, or under 5 if that zero is sharp. The strongest peak of energy loss can lie far higher. Over 8 eV ε₁ often grazes zero, so the plasmon can be many eV wide, and another zero could have counted. Its energy hasn't been tested against measurement."], "structure": {"cell": {"a": 4.352, "c": 11.75}, "sites": [["Ca", "2a", 0, 0, 0], ["Mg", "2c", 0, 0.5, 0.25], ["Al", "2d", 0, 0.5, 0.75], ["Al", "4e", 0, 0, 0.3915]], "relaxed_in": "r²SCAN", "starting_structure": "a calculated one from the Open Quantum Materials Database"}, "values": {"unscreened_plasma_energy_of_free_electrons_eV": 4.37, "least_unscreened_plasma_energy_over_polarisations_eV": 3.0, "polarisation_of_plasmon_and_onset": "across c", "lowest_plasmon_eV": 12.78, "interband_onset_eV": null, "reflectance_percent": {"450 nm": 65, "550 nm": 59, "633 nm": 60, "650 nm": 59}, "permittivity_at_633_nm": {"ε1": 3.1, "ε2": 34}, "dip_in_reflectance": {"wavelength_nm": 520, "reflectance_percent": 56}, "interband_ε2": {"0.5 eV": 17, "0.75 eV": 20, "1 eV": 30, "1.25 eV": 18, "1.5 eV": 31, "2 eV": 33, "3 eV": 20, "5 eV": 3.3}, "colour_CIELAB": {"L*": 82, "a*": 4, "b*": -4, "C*": 6}, "sunlight_absorbed_by_an_opaque_piece_percent": 40, "daylight_through_a_10_nm_film_percent": 15, "width_of_hyperbolic_range_eV": 0.11, "absorption_of_a_small_sphere_in_water_um2_per_um3": {"400 to 700 nm": 9.6, "700 to 1350 nm": 4.8}, "mean_interband_ε2_from_800_to_2500_nm": 23}, "ground_state": {"method": "r²SCAN", "program": "dft", "energy_above_hull_meV_per_atom": 23, "magnetic_order": "none"}, "notes_on_the_results": {"notes": ["The free electrons' plasma energy is 4.37 eV (4.9 across c and 3.0 along c). The plasmon is given for light polarised across c, where the crystal conducts best. That polarisation's ε₁ first rises through zero at 1.14 eV, but with an ε₂ of 13 that is too damped to count as a plasmon. The lowest zero that is sharp, or has little loss, is the plasmon at 12.78 eV.", "Up to 8 eV, the mean ε₂ of the transitions between bands has local peaks of 30 at 1.0 eV and 34 at 2.0 eV. For light polarised across c, the ε₂ of the transitions between bands is already over 1 at 0.3 eV, the lowest energy that is looked at, so no onset is given. A clear window, in which it stays under 1 just above the plasmon, is looked for only where the plasmon lies under 5 eV.", "At 633 nm, depending on the polarisation, it reflects 59% across c and 63% along c, a contrast of 4 points.", "Between 0.5 and 5 eV, a small sphere of it in water absorbs with its most prominent peak at 1.16 eV, where its cross-section for each volume is 6.6 μm² per μm³ and ε is 1.3 + 13i for the polarisation that absorbs most. By 5 eV that cross-section has risen further, to 111. The sphere's plasmon needs ε₁ near −3.5 and a small ε₂.", "From 0.49 eV to 0.60 eV the crystal is hyperbolic: ε₁ is negative for one polarisation and positive for another, and in both larger in size than ε₂. The loss matters least at 0.51 eV, where ε is −53 + 41i across c and 16 + 12i along c. Its lower end is set by the positive ε₁, and just beyond it ε is 11 + 12i along c. Its upper end is set by the negative ε₁, and just beyond it ε is −36 + 36i across c."]}, "run_times": {"this_property": ["r²SCAN single point with independent-particle optics (5 atoms, 512 k-points, 53 bands, k·p interpolation between the k-points): 37 s on 4 vCPUs (AMD EPYC)."]}}